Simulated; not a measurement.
{"material": "monolayer MoS₂ on NbN(100)", "family": "contacts to monolayer semiconductors", "design": {"channel": "MoS2", "contact": "NbN", "face": null}, "system": "monolayer MoS₂ on NbN(100)", "channel": "MoS₂", "contact": "NbN", "contact_structure": "rock salt", "contact_face": "(100)", "method": "One unstrained sheet on a slab of the contact, relaxed in r²SCAN+rVV10 by our DFT code, with 0.1 eV of Gaussian smearing, from a structure that the learned potential PET-MAD had chosen and relaxed. The free sheet's HSE06 band edges, with spin–orbit shifts from r²SCAN in VASP, are placed by the electrostatic potential at the sheet's innermost atoms. The values are the cells' weighted mean.", "check_against_measurements": {"summary": "Against published spectra of 18 monolayers on clean conductors (such as those of Bruix et al.), hole barriers were 0.20 eV off (root mean square, and 0.64 at worst), and the change from one channel to another 0.13 eV off, while three monolayer transistors' electron barriers (Xing et al. and Liu et al.) were 0.16 to 0.63 eV under the calculated ones. The change from one contact to another is much less sure: in those spectra it was 0.23 eV off, no better than predicting no change (0.20), and in devices, mostly of thicker flakes that were calculated as one sheet, it was 0.34 eV off against 0.42, a gain that rests on one laboratory's series, with only 5 of 14 large calculated changes measured at half their size or more. One more measured contact gave no result, as its relaxation didn't settle. A later comparison, with one spectrum each of MoSSe, WSSe, PtTe₂, phosphorene, arsenene and PbI₂ (such as that of Sakano et al.), was worse: their hole barriers were 0.38 eV off (0.73 for phosphorene), and a change of channel 0.41 eV, against 0.73 for predicting none. Beyond those, only the dichalcogenides of Mo and W, PtSe₂, InSe and GaSe were compared. The other properties, the metallic compounds and most of the other contacts weren't.", "properties": {"electron barrier": {"bar": "missed, with an error of 0.23 eV in a change of contact in spectra, against 0.20 for predicting no change, though it met the bar in devices and, over all the spectra, for a change of channel", "least_change_taken_as_resolved": "0.45 eV"}, "hole barrier": {"bar": "missed, with an error of 0.23 eV in a change of contact in spectra, against 0.20 for predicting no change, though it met the bar in devices and, over all the spectra, for a change of channel", "least_change_taken_as_resolved": "0.45 eV"}}, "failed": {"a barrier's change between two contacts, against spectra": "an error in a change of 0.23 eV, against a bar of 0.40 and 0.20 for predicting no change, though it beat that against devices"}}, "limits": "This is an ideal, clean and static contact to an undoped sheet, unlike a metal that is evaporated straight onto one. The free sheet's edges are moved rigidly, which leaves out the contact's screening of the gap and the mixing of their states. Barriers read from transistors can be far lower. Only pure Fe, Co and Ni have spin, and no charge density wave is looked for, though a contact's free top layer can relax into one. The sheet can shift one thin slab's work function by up to about 0.3 eV.", "caution": "Some of these results are doubtful; see the notes after them.", "definitions": "The electron barrier is the sheet's conduction edge less the Fermi level, and the hole barrier the Fermi level less its valence edge. The spacing is between the two facing planes of atoms. The work of separation parts the two without letting either relax.", "free_sheet": {"structure": "2H", "lattice_A": [3.172, 3.172], "ionisation_energy_eV": 6.305, "electron_affinity_eV": 4.228}, "values": {"electron_barrier_eV": 0.268, "hole_barrier_eV": 1.81, "work_function_of_slab_underside_eV": 3.217, "vacuum_level_change_on_adding_sheet_eV": 1.258, "rigid_work_of_separation_J_per_m2": 1.259, "spacing_between_outer_planes_A": 2.758}, "cells": [{"contact_thickness": "4 planes", "contact_strains": [0.0189, 0.0085], "area_A2": 69.72, "weight": 0.5, "values": {"electron_barrier_eV": 0.226, "hole_barrier_eV": 1.852, "work_function_of_slab_underside_eV": 3.208, "vacuum_level_change_on_adding_sheet_eV": 1.215, "rigid_work_of_separation_J_per_m2": 1.174, "spacing_between_outer_planes_A": 2.752}, "largest_force_eV_per_A": 0.031, "structure_from_learned_potential": {"cell_A": [[3.172, 0.0, 0.0], [0.0, 21.978, 0.0], [0.0, 0.0, 27.172]], "symbols": ["Mo", "S", "S", "Mo", "S", "S", "Mo", "S", "S", "Mo", "S", "S", "Mo", "S", "S", "Mo", "S", "S", "Mo", "S", "S", "Mo", "S", "S", "Nb", "Nb", "Nb", "Nb", "Nb", "Nb", "Nb", "N", "N", "N", "N", "N", "N", "N", "Nb", "Nb", "Nb", "Nb", "Nb", "Nb", "Nb", "N", "N", "N", "N", "N", "N", "N", "Nb", "Nb", "Nb", "Nb", "Nb", "Nb", "Nb", "N", "N", "N", "N", "N", "N", "N", "Nb", "Nb", "Nb", "Nb", "Nb", "Nb", "Nb", "N", "N", "N", "N", "N", "N", "N"], "positions_A": [[2.3, 5.9, 18.62], [2.311, 7.752, 20.172], [2.321, 7.689, 17.061], [3.899, 8.629, 18.576], [3.891, 10.581, 19.975], [3.877, 10.298, 16.868], [2.306, 11.348, 18.32], [2.326, 13.316, 19.696], [2.36, 13.01, 16.598], [3.915, 14.086, 18.049], [3.871, 16.015, 19.492], [3.815, 15.843, 16.382], [2.277, 16.866, 17.899], [2.345, 18.712, 19.455], [2.404, 18.752, 16.362], [3.943, 19.688, 17.927], [3.872, 21.403, 19.609], [3.829, 21.646, 16.484], [2.273, 22.437, 18.124], [2.311, 24.097, 19.887], [2.329, 24.42, 16.788], [3.903, 25.159, 18.425], [3.888, 26.878, 20.132], [3.881, 27.077, 17.021], [-0.187, 18.797, 13.678], [0.157, 15.675, 13.679], [-0.158, 12.536, 13.654], [0.096, 9.394, 13.64], [0.014, 6.248, 13.634], [-0.124, 3.104, 13.644], [0.169, -0.037, 13.672], [1.585, 20.371, 13.826], [1.58, 17.23, 13.823], [1.575, 14.093, 13.83], [1.582, 10.955, 13.852], [1.617, 7.82, 13.846], [1.56, 4.68, 13.847], [1.597, 1.534, 13.848], [1.586, 20.408, 11.69], [1.586, 17.269, 11.69], [1.586, 14.129, 11.69], [1.586, 10.989, 11.69], [1.586, 7.849, 11.69], [1.586, 4.71, 11.69], [1.586, 1.57, 11.69], [0.0, 0.0, 11.484], [0.0, 18.838, 11.484], [0.0, 15.699, 11.484], [0.0, 12.559, 11.484], [0.0, 9.419, 11.484], [0.0, 6.28, 11.484], [0.0, 3.14, 11.484], [0.0, 0.0, 9.188], [0.0, 18.838, 9.188], [0.0, 15.699, 9.188], [0.0, 12.559, 9.188], [0.0, 9.419, 9.188], [0.0, 6.28, 9.188], [0.0, 3.14, 9.188], [1.586, 1.57, 9.39], [1.586, 20.408, 9.39], [1.586, 17.269, 9.39], [1.586, 14.129, 9.39], [1.586, 10.989, 9.39], [1.586, 7.849, 9.39], [1.586, 4.71, 9.39], [1.586, 1.57, 7.269], [1.586, 20.408, 7.269], [1.586, 17.269, 7.269], [1.586, 14.129, 7.269], [1.586, 10.989, 7.269], [1.586, 7.849, 7.269], [1.586, 4.71, 7.269], [0.0, 3.14, 7.0], [0.0, 0.0, 7.0], [0.0, 18.838, 7.0], [0.0, 15.699, 7.0], [0.0, 12.559, 7.0], [0.0, 9.419, 7.0], [0.0, 6.28, 7.0]]}, "structure_after_dft": {"cell_A": [[3.172, 0.0, 0.0], [0.0, 21.978, 0.0], [0.0, 0.0, 27.172]], "symbols": ["Mo", "S", "S", "Mo", "S", "S", "Mo", "S", "S", "Mo", "S", "S", "Mo", "S", "S", "Mo", "S", "S", "Mo", "S", "S", "Mo", "S", "S", "Nb", "Nb", "Nb", "Nb", "Nb", "Nb", "Nb", "N", "N", "N", "N", "N", "N", "N", "Nb", "Nb", "Nb", "Nb", "Nb", "Nb", "Nb", "N", "N", "N", "N", "N", "N", "N", "Nb", "Nb", "Nb", "Nb", "Nb", "Nb", "Nb", "N", "N", "N", "N", "N", "N", "N", "Nb", "Nb", "Nb", "Nb", "Nb", "Nb", "Nb", "N", "N", "N", "N", "N", "N", "N"], "positions_A": [[2.335, 5.877, 18.488], [2.345, 7.753, 19.984], [2.354, 7.613, 16.862], [3.929, 8.583, 18.365], [3.918, 10.531, 19.734], [3.89, 10.208, 16.6], [2.334, 11.268, 18.086], [2.378, 13.215, 19.503], [2.43, 13.0, 16.415], [3.964, 14.058, 17.915], [3.891, 15.933, 19.426], [3.834, 15.859, 16.337], [2.298, 16.806, 17.863], [2.405, 18.689, 19.387], [2.466, 18.734, 16.356], [4.002, 19.715, 17.888], [3.912, 21.43, 19.542], [3.868, 21.636, 16.413], [2.316, 22.437, 18.046], [2.36, 24.109, 19.781], [2.384, 24.418, 16.667], [3.948, 25.16, 18.32], [3.923, 26.881, 20.014], [3.912, 27.047, 16.896], [-0.178, 18.799, 13.756], [0.108, 15.772, 13.744], [-0.23, 12.701, 13.755], [0.313, 9.498, 13.734], [-0.254, 6.197, 13.694], [-0.302, 3.159, 13.723], [0.256, -0.057, 13.75], [1.627, 20.362, 13.883], [1.56, 17.282, 13.905], [1.517, 14.224, 13.889], [1.657, 11.075, 13.88], [1.591, 7.84, 13.881], [1.34, 4.684, 13.95], [1.559, 1.548, 13.887], [1.586, 20.408, 11.737], [1.586, 17.269, 11.737], [1.586, 14.129, 11.737], [1.586, 10.989, 11.737], [1.586, 7.849, 11.737], [1.586, 4.71, 11.737], [1.586, 1.57, 11.737], [0.0, 0.0, 11.549], [0.0, 18.838, 11.549], [0.0, 15.699, 11.549], [0.0, 12.559, 11.549], [0.0, 9.419, 11.549], [0.0, 6.28, 11.549], [0.0, 3.14, 11.549], [0.0, 0.0, 9.272], [0.0, 18.838, 9.272], [0.0, 15.699, 9.272], [0.0, 12.559, 9.272], [0.0, 9.419, 9.272], [0.0, 6.28, 9.272], [0.0, 3.14, 9.272], [1.586, 1.57, 9.454], [1.586, 20.408, 9.454], [1.586, 17.269, 9.454], [1.586, 14.129, 9.454], [1.586, 10.989, 9.454], [1.586, 7.849, 9.454], [1.586, 4.71, 9.454], [1.586, 1.57, 7.339], [1.586, 20.408, 7.339], [1.586, 17.269, 7.339], [1.586, 14.129, 7.339], [1.586, 10.989, 7.339], [1.586, 7.849, 7.339], [1.586, 4.71, 7.339], [0.0, 3.14, 7.008], [0.0, 0.0, 7.008], [0.0, 18.838, 7.008], [0.0, 15.699, 7.008], [0.0, 12.559, 7.008], [0.0, 9.419, 7.008], [0.0, 6.28, 7.008]]}}, {"contact_thickness": "5 planes", "contact_strains": [0.0189, 0.0085], "area_A2": 69.72, "weight": 0.5, "values": {"electron_barrier_eV": 0.31, "hole_barrier_eV": 1.768, "work_function_of_slab_underside_eV": 3.225, "vacuum_level_change_on_adding_sheet_eV": 1.301, "rigid_work_of_separation_J_per_m2": 1.344, "spacing_between_outer_planes_A": 2.764}, "largest_force_eV_per_A": 0.038, "structure_from_learned_potential": {"cell_A": [[3.172, 0.0, 0.0], [0.0, 21.978, 0.0], [0.0, 0.0, 29.264]], "symbols": ["Mo", "S", "S", "Mo", "S", "S", "Mo", "S", "S", "Mo", "S", "S", "Mo", "S", "S", "Mo", "S", "S", "Mo", "S", "S", "Mo", "S", "S", "Nb", "Nb", "Nb", "Nb", "Nb", "Nb", "Nb", "N", "N", "N", "N", "N", "N", "N", "Nb", "Nb", "Nb", "Nb", "Nb", "Nb", "Nb", "N", "N", "N", "N", "N", "N", "N", "Nb", "Nb", "Nb", "Nb", "Nb", "Nb", "Nb", "N", "N", "N", "N", "N", "N", "N", "Nb", "Nb", "Nb", "Nb", "Nb", "Nb", "Nb", "N", "N", "N", "N", "N", "N", "N", "Nb", "Nb", "Nb", "Nb", "Nb", "Nb", "Nb", "N", "N", "N", "N", "N", "N", "N"], "positions_A": [[2.297, 20.017, 20.06], [2.362, 21.864, 21.616], [2.416, 21.902, 18.522], [3.959, 22.837, 20.087], [3.89, 24.568, 21.75], [3.846, 24.788, 18.619], [2.291, 25.593, 20.257], [2.33, 27.263, 22.008], [2.352, 27.568, 18.9], [3.923, 28.312, 20.535], [3.907, 30.038, 22.236], [3.897, 30.223, 19.12], [2.32, 31.027, 20.716], [2.334, 32.882, 22.264], [2.347, 32.809, 19.149], [3.922, 33.751, 20.664], [3.913, 35.697, 22.067], [3.895, 35.416, 18.954], [2.327, 36.465, 20.411], [2.352, 38.42, 21.808], [2.391, 38.143, 18.699], [3.941, 39.207, 20.172], [3.892, 41.124, 21.64], [3.84, 40.986, 18.533], [0.214, 18.829, 15.891], [-0.219, 15.703, 15.872], [0.157, 12.538, 15.845], [0.064, 9.42, 15.836], [-0.189, 6.268, 15.853], [0.238, 3.121, 15.886], [-0.244, -0.025, 15.891], [1.581, 20.389, 15.946], [1.577, 17.25, 15.961], [1.599, 14.106, 15.988], [1.652, 10.976, 16.0], [1.572, 7.851, 15.994], [1.594, 4.704, 15.986], [1.595, 1.555, 15.956], [1.586, 20.408, 13.738], [1.586, 17.269, 13.738], [1.586, 14.129, 13.738], [1.586, 10.989, 13.738], [1.586, 7.849, 13.738], [1.586, 4.71, 13.738], [1.586, 1.57, 13.738], [0.0, 0.0, 13.836], [0.0, 18.838, 13.836], [0.0, 15.699, 13.836], [0.0, 12.559, 13.836], [0.0, 9.419, 13.836], [0.0, 6.28, 13.836], [0.0, 3.14, 13.836], [0.0, 0.0, 11.692], [0.0, 18.838, 11.692], [0.0, 15.699, 11.692], [0.0, 12.559, 11.692], [0.0, 9.419, 11.692], [0.0, 6.28, 11.692], [0.0, 3.14, 11.692], [1.586, 1.57, 11.464], [1.586, 20.408, 11.464], [1.586, 17.269, 11.464], [1.586, 14.129, 11.464], [1.586, 10.989, 11.464], [1.586, 7.849, 11.464], [1.586, 4.71, 11.464], [1.586, 1.57, 9.192], [1.586, 20.408, 9.192], [1.586, 17.269, 9.192], [1.586, 14.129, 9.192], [1.586, 10.989, 9.192], [1.586, 7.849, 9.192], [1.586, 4.71, 9.192], [0.0, 3.14, 9.428], [0.0, 0.0, 9.428], [0.0, 18.838, 9.428], [0.0, 15.699, 9.428], [0.0, 12.559, 9.428], [0.0, 9.419, 9.428], [0.0, 6.28, 9.428], [0.0, 3.14, 7.284], [0.0, 0.0, 7.284], [0.0, 18.838, 7.284], [0.0, 15.699, 7.284], [0.0, 12.559, 7.284], [0.0, 9.419, 7.284], [0.0, 6.28, 7.284], [1.586, 4.71, 7.0], [1.586, 1.57, 7.0], [1.586, 20.408, 7.0], [1.586, 17.269, 7.0], [1.586, 14.129, 7.0], [1.586, 10.989, 7.0], [1.586, 7.849, 7.0]]}, "structure_after_dft": {"cell_A": [[3.172, 0.0, 0.0], [0.0, 21.978, 0.0], [0.0, 0.0, 29.264]], "symbols": ["Mo", "S", "S", "Mo", "S", "S", "Mo", "S", "S", "Mo", "S", "S", "Mo", "S", "S", "Mo", "S", "S", "Mo", "S", "S", "Mo", "S", "S", "Nb", "Nb", "Nb", "Nb", "Nb", "Nb", "Nb", "N", "N", "N", "N", "N", "N", "N", "Nb", "Nb", "Nb", "Nb", "Nb", "Nb", "Nb", "N", "N", "N", "N", "N", "N", "N", "Nb", "Nb", "Nb", "Nb", "Nb", "Nb", "Nb", "N", "N", "N", "N", "N", "N", "N", "Nb", "Nb", "Nb", "Nb", "Nb", "Nb", "Nb", "N", "N", "N", "N", "N", "N", "N", "Nb", "Nb", "Nb", "Nb", "Nb", "Nb", "Nb", "N", "N", "N", "N", "N", "N", "N"], "positions_A": [[2.315, 20.047, 20.087], [2.404, 21.899, 21.628], [2.463, 21.917, 18.534], [4.0, 22.854, 20.1], [3.916, 24.633, 21.711], [3.866, 24.797, 18.596], [2.323, 25.648, 20.218], [2.378, 27.332, 21.924], [2.415, 27.604, 18.776], [3.969, 28.357, 20.442], [3.944, 30.07, 22.14], [3.93, 30.267, 19.011], [2.357, 31.062, 20.63], [2.368, 32.893, 22.195], [2.379, 32.849, 19.069], [3.954, 33.772, 20.607], [3.943, 35.704, 22.017], [3.921, 35.439, 18.884], [2.361, 36.481, 20.375], [2.391, 38.424, 21.781], [2.443, 38.152, 18.639], [3.977, 39.21, 20.168], [3.906, 41.128, 21.643], [3.847, 41.009, 18.552], [0.239, 18.857, 16.013], [-0.305, 15.742, 16.014], [0.17, 12.5, 15.925], [0.143, 9.51, 15.908], [-0.297, 6.249, 15.971], [0.258, 3.114, 16.021], [-0.26, -0.006, 16.007], [1.588, 20.406, 15.981], [1.552, 17.277, 15.997], [1.605, 14.086, 15.988], [1.719, 10.995, 16.081], [1.593, 7.888, 16.007], [1.569, 4.7, 16.008], [1.58, 1.548, 15.987], [1.586, 20.408, 13.767], [1.586, 17.269, 13.767], [1.586, 14.129, 13.767], [1.586, 10.989, 13.767], [1.586, 7.849, 13.767], [1.586, 4.71, 13.767], [1.586, 1.57, 13.767], [0.0, 0.0, 13.897], [0.0, 18.838, 13.897], [0.0, 15.699, 13.897], [0.0, 12.559, 13.897], [0.0, 9.419, 13.897], [0.0, 6.28, 13.897], [0.0, 3.14, 13.897], [0.0, 0.0, 11.728], [0.0, 18.838, 11.728], [0.0, 15.699, 11.728], [0.0, 12.559, 11.728], [0.0, 9.419, 11.728], [0.0, 6.28, 11.728], [0.0, 3.14, 11.728], [1.586, 1.57, 11.518], [1.586, 20.408, 11.518], [1.586, 17.269, 11.518], [1.586, 14.129, 11.518], [1.586, 10.989, 11.518], [1.586, 7.849, 11.518], [1.586, 4.71, 11.518], [1.586, 1.57, 9.296], [1.586, 20.408, 9.296], [1.586, 17.269, 9.296], [1.586, 14.129, 9.296], [1.586, 10.989, 9.296], [1.586, 7.849, 9.296], [1.586, 4.71, 9.296], [0.0, 3.14, 9.478], [0.0, 0.0, 9.478], [0.0, 18.838, 9.478], [0.0, 15.699, 9.478], [0.0, 12.559, 9.478], [0.0, 9.419, 9.478], [0.0, 6.28, 9.478], [0.0, 3.14, 7.359], [0.0, 0.0, 7.359], [0.0, 18.838, 7.359], [0.0, 15.699, 7.359], [0.0, 12.559, 7.359], [0.0, 9.419, 7.359], [0.0, 6.28, 7.359], [1.586, 4.71, 7.018], [1.586, 1.57, 7.018], [1.586, 20.408, 7.018], [1.586, 17.269, 7.018], [1.586, 14.129, 7.018], [1.586, 10.989, 7.018], [1.586, 7.849, 7.018]]}}], "notes_on_the_results": {"notes": ["in the first cell, the atoms of the sheet's lowest plane lie from 2.52 to 3.08 Å over the contact's top plane, and the barriers are means over places that differ by up to 0.19 eV", "in the second cell, the atoms of the sheet's lowest plane lie from 2.54 to 3.08 Å over the contact's top plane, and the barriers are means over places that differ by up to 0.10 eV", "in the slab's own method the sheet's conduction edge lies at +0.10 eV from the Fermi level, so with 0.1 eV of smearing electrons enter that band and hold the Fermi level there; the electron barrier uses HSE06's edge with its spin–orbit shift, which lies at +0.17 eV from that one", "the sheet is chemically bound, by over 1 J/m², so mixed states may lie in its gap, and the barriers only say where the free sheet's edges would lie"]}, "run_times": ["starting structure from the learned potential PET-MAD, 2 runs (80 to 94 atoms): 41 to 61 s each on 16 vCPUs (AMD EPYC, Intel Xeon).", "r²SCAN+rVV10 relaxation in our DFT code, 2 runs (80 to 94 atoms): 1,186 to 1,240 s each on 16 vCPUs (AMD EPYC).", "r²SCAN+rVV10 single point in our DFT code, 2 runs (80 to 94 atoms): 83 to 101 s each on 60 vCPUs (AMD EPYC).", "r²SCAN+rVV10 single points on the whole and its two parts in our DFT code, 2 runs (80 to 94 atoms): 183 to 344 s each on 16 vCPUs (AMD EPYC)."]}